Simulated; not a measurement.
{"formula": "SrIn2Se4", "space_group": "Fddd", "property": "point defect", "of": {"defect": "Nd on Sr's site", "site": ["Sr", "8a", 0.125, 0.125, 0.125]}, "method": {"name": "HSE06 supercell at one k-point, with the atoms held where r²SCAN+rVV10 left them after a search in PBEsol, and corrected for its size, with the 4f electrons of Nd held in the core, as many as Nd³⁺ has", "program": "VASP 6.6.1, with our DFT code for the band gap and the permittivities, and pydefect 0.10.1 for the correction", "known_error": "This sort of defect wasn't checked systematically, but donors' levels deeper than 0.1 eV were 0.3 eV from measured ones on average, and anion vacancies' 0.5 eV; any level at which the 4f shell of Nd gains or loses an electron is missing, and so is any charge that needs one."}, "notes": ["Charges from +1 to −1 were calculated, in a supercell of 56 atoms whose images lie 12.9 Å apart. There, at one mean-value k-point, away from Γ, VASP relaxed 14 defect structures with PBEsol, and then, with r²SCAN+rVV10, the best at each charge that the defect held. A relaxation stops, often at its first step in the second functional, once it is predicted to gain under 4 meV more in the first or 8 meV in the second, and that gain is counted. One that runs out of steps may have up to 50 meV left. The size correction (after Kumagai and Oba) uses a static permittivity of 8.7 to 11.7 by axis. Of three sites it is on the one that is lowest at a charge of +1, by 0.01 and 0.03 eV in PBEsol. Its other charges were started only there, and on another site its levels may differ.", "Only the nearest neighbours are listed, so longer bonds may be left out.", "The remaining notes are on the crystal's structure and ground state.", "The gap in r²SCAN+rVV10 is typically 20 to 30% too narrow, by our tests."], "caution": "Some of these results are doubtful; see the notes after them.", "structure": {"origin_choice": 2, "cell": {"a": 13.551, "b": 21.907, "c": 21.977}, "sites": [["Sr", "8a", 0.125, 0.125, 0.125], ["Sr", "8b", 0.125, 0.125, 0.625], ["Sr", "16f", 0.125, 0.3722, 0.125], ["In", "32h", 0.0883, 0.0001, 0.9458], ["In", "32h", 0.1248, 0.2506, 0.4888], ["Se", "32h", 0.0014, 0.0901, 0.4999], ["Se", "32h", 0.0012, 0.3409, 0.2498], ["Se", "32h", 0.0094, 0.0014, 0.1577], ["Se", "32h", 0.0178, 0.2514, 0.5889]], "relaxed_in": "r²SCAN+rVV10", "starting_structure": "a calculated one from the Materials Project"}, "values": {"host_band_gap_eV": 2.55, "stable_charges": [1, 0], "further_charges_may_be_stable": true, "transition_levels": [{"charges": "+1/0", "above_valence_band_eV": 2.52, "below_conduction_band_eV": 0.03, "kind": "shallow donor"}]}, "ground_state": {"method": "r²SCAN+rVV10", "program": "our DFT code", "energy_above_hull_meV_per_atom": 0, "magnetic_order": "none"}, "notes_on_the_results": {"notes": ["VASP then ran HSE06 on four of the defect's structures and on the perfect cell, with the atoms held. Those are the states that were stable in r²SCAN or might become so, and the hybrid hasn't tested any other charge. The valence-band top is the perfect cell's highest level, moved by r²SCAN's step from its k-point to the true top, and the gap of 2.6 eV is HSE06's by our DFT code.", "As the Fermi level rises through the gap, the defect's charge goes from +1 to 0. (+1/0) is shallow: no deeper state of its electron was found, and a hydrogen-like model with a calculated band mass of 0.23 free-electron masses binds it by roughly 0.028 eV. No negative state was found to be stable in the gap (but no starting structure put a second electron into the first one's distortion).", "Counting from the valence-band top, the study from r²SCAN+rVV10's energies, in the same gap, has (+1/0) at 2.47 eV. That study's energy at a charge of 0 isn't plain r²SCAN's, whose self-interaction tends to spread a carrier. The trapped electron's energy is taken from its orbital, as calculated in the same structure without that carrier. Not all of that study's levels are settled.", "At a charge of +1, it has 8 Se at 3.11 to 3.20 Å, where Sr had 8 Se at 3.21 to 3.32 Å.", "The 4f electrons of Nd are held in the core, so any band edge, level or trapping that they would bring is left out. At a charge of −1 the extra electrons spread widely from each of the search's usual starting structures that settled in PBEsol, whose conduction band lies too low. So four distorted starting structures were relaxed again at a k-point where that band lies 0.16 eV higher. None gave a settled structure with those electrons localised in the gap. A DX centre isn't ruled out.", "A shallow level's depth isn't the hybrid's own, since the model takes its mass and permittivity from the study in r²SCAN. HSE06 often makes so wide a gap too narrow, by a few tenths of an eV or, in the widest, by over 2 eV, so levels may lie further from one edge or both than is given, and one just inside the true gap may be missed."]}, "run_times": {"this_property": ["Our DFT code, r²SCAN single point, 2 runs (56 atoms): 53 s (2×2×2 k-mesh) and 74 s (3×3×3 k-mesh) on 4 vCPUs (Intel Xeon 6975P-C).", "Our DFT code, r²SCAN single point with band energies, 3 runs (56 atoms): from 82 s (3×3×3 k-mesh, bands at 4 k-points) to 6.0 min (2×2×2 k-mesh, bands at 12 k-points) on 4 vCPUs, summing to 11 min.", "Our DFT code, HSE06 single point with band energies (56 atoms, 4 k-points, bands at 2 k-points): 10 min on 32 vCPUs (AMD EPYC).", "Our DFT code, r²SCAN DFPT Γ-point phonons, permittivity and Born charges with their ground state (56 atoms, 16 k-points, further k-points of its own for the field's response): 14 min on 16 vCPUs (AMD EPYC).", "pydefect, finite-size charge corrections, 21 runs: 2 to 4 s each on 4 vCPUs, summing to 45 s.", "Its runs, timed or not, include those on the perfect crystal, and the semilocal search for the defect's structures."]}}